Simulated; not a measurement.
{"formula": "Tl2Mn(SO4)2·6H2O", "space_group": "P2_1/c", "property": "band gap and magnetic moments under pressure", "method": {"name": "r²SCAN+U+rVV10 (U = 1.7 eV on Mn), from cells of slightly less and more volume with the shape and atoms relaxed, at 0 K", "program": "dft", "known_error": "In our tests of r²SCAN on nine mostly stiff crystals without moments, the gap's dE/d ln V was on average 1.0 eV from the measured one and its dE/dP 7 meV per GPa, though a soft crystal's error per GPa can be many times that, and those tests say nothing of a magnet's slopes."}, "notes": ["The slopes leave out spin–orbit coupling, which can change them.", "The remaining notes are on the crystal's structure and ground state.", "In our tests on oxides of divalent Mn or Ni, the gap in r²SCAN with a U was mostly too narrow, by up to 1.8 eV.", "With spin–orbit coupling a gap in r²SCAN+U+rVV10 is usually too narrow, so it needn't be nearer the real one than the gap without.", "r²SCAN+U+rVV10 can choose the wrong magnetic order, or give one to a crystal that really has none."], "caution": "Some of these results are doubtful; see the notes after them.", "structure": {"cell": {"a": 6.144, "b": 12.361, "c": 9.17, "beta": 106.44}, "sites": [["Tl", "4e", 0.3549, 0.1528, 0.6433], ["Mn", "2a", 0, 0, 0], ["H", "4e", 0.007, 0.694, 0.6509], ["H", "4e", 0.0698, 0.6016, 0.7759], ["H", "4e", 0.0964, 0.1258, 0.2598], ["H", "4e", 0.328, 0.0936, 0.2277], ["H", "4e", 0.335, 0.6517, 0.5229], ["H", "4e", 0.3564, 0.5631, 0.4065], ["S", "4e", 0.2623, 0.6297, 0.087], ["O", "4e", 0.0284, 0.1192, 0.8269], ["O", "4e", 0.0469, 0.6724, 0.1087], ["O", "4e", 0.1692, 0.1136, 0.1789], ["O", "4e", 0.2156, 0.5607, 0.9503], ["O", "4e", 0.3175, 0.5736, 0.5021], ["O", "4e", 0.383, 0.5637, 0.2215], ["O", "4e", 0.4111, 0.7214, 0.0735]], "relaxed_in": "r²SCAN+U+rVV10 (U = 1.7 eV on Mn)", "starting_structure": "a calculated one from the Materials Project"}, "values": {"gap_slope_with_pressure_meV_per_GPa": -18.9, "gap_slope_with_log_volume_eV": 0.56, "least_direct_gap_slope_with_log_volume_eV": 0.46, "log_moment_slope_with_log_volume": 0.0, "hydrostatic_bulk_modulus_GPa": 29.8}, "ground_state": {"method": "r²SCAN+U+rVV10", "program": "dft", "energy_above_hull_meV_per_atom": 0, "band_gap_eV": 3.8, "band_gap_with_spin_orbit_eV": 3.53, "magnetic_order": "ferromagnetic", "kind_of_order_is_decided_in_this_method": false}, "notes_on_the_results": {"notes": ["With 2% less and more volume (steps of 0.02 in ln V), and the shape and atoms relaxed, in the same magnetic order, the pressure changes by +0.63 and −0.56 GPa, which is a bulk modulus of 29.8 GPa. Each 1% of volume changes a by 0.44%, b by 0.28% and c by 0.22%, and the angles too.", "The r²SCAN+U+rVV10 gap changes by −12 meV when squeezed and by +11 meV when stretched, so dE/d ln V is 0.56 eV and dE/dP is −18.9 meV per GPa.", "The least direct gap changes by −9 meV when squeezed and by +10 meV when stretched, so its dE/d ln V is 0.46 eV and its dE/dP is −15.5 meV per GPa.", "The integral of the spin density's size, which is 0.16 μB per atom, changes by 0.00% when squeezed and by 0.00% when stretched, so d ln m/d ln V is 0.00. The net moment doesn't change.", "A slope of under 1 eV in the volume is within the method's error, so even its sign is unsure.", "The remaining notes are on the crystal's structure and ground state.", "The crystal's strongest bonds, judged by their lengths, formed layers before its relaxation, and now form a three-dimensional network.", "The magnetic order is undecided, since the lowest states are too close to rank with confidence.", "The ground state's band edges weren't searched for again with spin–orbit coupling, so its gap with that may be too wide."]}, "run_times": {"this_property": ["r²SCAN+U+rVV10 relaxation in a fixed cell, 7 runs (62 atoms, 60 k-points, spin-polarised): from 54 s (3 steps) to 2.6 min (4 steps) on 16 vCPUs, summing to 12 min.", "r²SCAN+U+rVV10 single point with band energies, 3 runs (62 atoms, 60 k-points, bands at 35 k-points, spin-polarised): 38 s to 2.8 min each on 16 vCPUs, summing to 4.2 min.", "Together these used 4.3 vCPU-hours."]}}